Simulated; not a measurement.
{"formula": "GaAlTe2", "space_group": "P-6m2", "property": "quasiparticle band gap", "method": {"name": "G₀W₀ from r²SCAN, without phonons or spin–orbit coupling, but for the values that name the coupling", "program": "dft", "known_error": "In our tests on 16 semiconductors with heavy atoms, none an oxide, G₀W₀ from r²SCAN missed the measured band gap by 0.2 eV on average without spin–orbit coupling, and by 0.13 with it."}, "notes": ["For the gap with spin–orbit coupling, each band edge is moved as the coupling moves it in r²SCAN.", "The DFT code gives the quasiparticle levels, and our own scripts extrapolate them in plane waves and k-points and interpolate them onto a denser mesh of k-points."], "caution": "The crystal's structure or ground state is in some doubt; see the notes after the results.", "values": {"band_gap_eV": 1.53, "gap_type": "indirect", "valence_top_at": "Γ", "conduction_bottom_at": "L", "least_direct_gap_eV": 2.09, "least_direct_gap_at": "Γ", "numerical_error_eV": 0.06, "quasiparticle_weight_at_valence_top": 0.78, "quasiparticle_weight_at_conduction_bottom": 0.79, "gap_between_the_same_states_in_r²SCAN_eV": 0.85, "gap_between_the_same_states_with_bare_exchange_eV": 5.5, "band_gap_with_spin_orbit_eV": 1.45, "least_direct_gap_with_spin_orbit_eV": 2.01}, "structure": {"cell": {"a": 4.076, "c": 17.142}, "sites": [["Ga", "2g", 0, 0, 0.0708], ["Al", "2h", "1/3", "2/3", 0.4253], ["Te", "2g", 0, 0, 0.3513], ["Te", "2i", "2/3", "1/3", 0.144]], "relaxed_in": "r²SCAN+rVV10", "starting_structure": "a calculated one, made by putting other elements into a structure from the Materials Project or the Crystallography Open Database and relaxing it with the learned potential PET-OMat"}, "ground_state": {"method": "r²SCAN+rVV10", "program": "dft", "energy_above_hull_meV_per_atom": 14, "band_gap_eV": 0.81, "band_gap_with_spin_orbit_eV": 0.73, "magnetic_order": "none"}, "notes_on_the_results": {"notes": ["G₀W₀ starts from r²SCAN without rVV10, whose gap on this structure is 0.85 eV.", "On 72 k-points, with the screening and the empty bands cut off at 100 eV, G₀W₀'s gap is an unconverged 1.46 eV. Extrapolating the mesh, from 25 and 72 points, changes that by 0.00 eV. Extrapolating the basis, by runs with harder PAW files and cutoffs of up to 260 eV on a coarser mesh, and by a remainder that is fitted to higher cutoffs in small cells, changes it by +0.07 eV. The numerical error is about ±0.06 eV, mostly from the basis.", "The remaining notes are on the crystal's structure and ground state.", "The crystal lies 14 meV per atom above another structure of this formula, one from our own calculations in space group Cm."]}, "run_times": {"this_property": ["G₀W₀@r²SCAN quasiparticle energies with their ground state, 4 runs (8 atoms): from 14 s (4 k-points, 608 bands, 100 eV screening cutoff) to 88 s (4 k-points, 1,251 bands, 165 eV screening cutoff) on 4 vCPUs (Intel Xeon), summing to 3.8 min.", "G₀W₀@r²SCAN quasiparticle energies with their ground state, 2 runs (8 atoms): 28 s (72 k-points, 608 bands, 100 eV screening cutoff) and 39 s (4 k-points, 2,412 bands, 260 eV screening cutoff) on 16 vCPUs (AMD EPYC).", "r²SCAN+rVV10 single point with band energies, 2 runs (8 atoms, 128 k-points): 13 s (bands at 1 k-point) and 15 s (bands at 14 k-points) on 4 vCPUs (Intel Xeon).", "r²SCAN single point, 2 runs (8 atoms): 11 s (72 k-points) and 16 s (243 k-points) on 4 vCPUs (AMD EPYC).", "r²SCAN single point with band energies, 2 runs (8 atoms, 128 k-points): 17 s (bands at 18 k-points) and 32 s (bands at 79 k-points) on 4 vCPUs (AMD EPYC).", "r²SCAN+SOC single point with band energies (8 atoms, 98 k-points, with a search for the band edges over many further k-points): 8 s on 16 vCPUs (AMD EPYC).", "r²SCAN single point with band energies (8 atoms, 128 k-points, bands at 2 k-points): 12 s on 4 vCPUs (Intel Xeon).", "Together these used 43 vCPU-minutes."]}}